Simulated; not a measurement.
{"formula": "Si2BP", "space_group": "I-42d", "property": "effective masses", "method": {"name": "r²SCAN without spin–orbit coupling or phonons, as the bare bands' conductivity masses, averaged over each edge's carriers at 300 K", "program": "The DFT code and BoltzTraP2 26.3.1"}, "notes": ["A carrier's mass is the harmonic mean over directions.", "The distance to the next band is the least at one k-point, among the states within 0.1 eV of the edge."], "caution": "Some of these results are doubtful; see the notes after them.", "values": {"electron_mass_mₑ": 0.32, "electron_masses_by_direction_mₑ": {"in the ab plane": 0.23, "along c": 2.0}, "electron_density_of_states_mass_mₑ": 0.63, "effective_density_of_conduction_states_at_300_K_per_cm3": 1.3e+19, "conduction_bottom_at": "Γ", "distance_to_the_next_conduction_band_eV": 0.0, "hole_mass_mₑ": 0.34, "hole_masses_by_direction_mₑ": {"in the ab plane": 0.33, "along c": 0.38}, "hole_density_of_states_mass_mₑ": 0.95, "effective_density_of_valence_states_at_300_K_per_cm3": 2.3e+19, "valence_top_at": "Γ", "distance_to_the_next_valence_band_eV": 0.0}, "structure": {"cell": {"a": 4.966, "c": 9.863}, "sites": [["Si", "8d", 0.2011, 0.25, 0.125], ["B", "4a", 0, 0, 0], ["P", "4b", 0, 0, 0.5]], "relaxed_in": "r²SCAN", "starting_structure": "a calculated one from the Alexandria database"}, "ground_state": {"method": "r²SCAN", "program": "dft", "energy_above_hull_meV_per_atom": 38, "magnetic_order": "none"}, "notes_on_the_results": {"notes": ["Two bands meet at the valence top.", "The gap of these bands, 0.55 eV, is well under HSE06's with spin–orbit coupling, 0.94, so a light band's mass is probably too light.", "The remaining notes are on the crystal's structure and ground state.", "At its size, the gap in r²SCAN is typically 20 to 40% too narrow, by our tests, and can be under half the real one."], "on_the_method": {"known_error": "These bands' gap is far from HSE06's, which our tests don't cover, and a light band's mass can then be off by a factor of two or more."}}, "run_times": {"this_property": ["r²SCAN single point with band energies, 2 runs (8 atoms, 200 k-points): 4 s (bands at 50 k-points) and 8 s (bands at 173 k-points) on 4 vCPUs (AMD EPYC).", "r²SCAN single point with band energies, 4 runs (8 atoms, 200 k-points): from 4 s (bands at 251 k-points) to 7 s (bands at 252 k-points) on 16 vCPUs, summing to 20 s.", "BoltzTraP2, band interpolation and Boltzmann transport (8 atoms, 5 bands, 690 irreducible k-points): 28 s on 4 vCPUs (AMD EPYC).", "Together these used 8.0 vCPU-minutes."]}}